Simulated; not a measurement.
{"formula": "BaBe(PO4)F", "space_group": "Cc", "property": "surface energy and band edges", "of": {"face": "(0 0 1)", "terminations": ["half a plane of F, with Be at 0.09 Å beneath it as cut", "half a plane of F, with BaO at 1.31 Å beneath it as cut"]}, "method": {"name": "r²SCAN on a slab", "program": "dft"}, "notes": ["The cut leaves half of one plane on each side, and a face that ends in a whole plane can have very different values.", "The cut breaks 8.4 Ba–O (2.80 to 2.97 Å), 6.3 Ba–F (2.85 to 3.02 Å), 4.2 Be–O (1.62 Å) and 2.1 Be–F (1.56 Å) bonds per nm², for the two new faces together.", "The slab's two sides differ, so its energy and stress are their means, and any pair of numbers is in the order of the terminations.", "The slab is bare and stoichiometric. A learned potential (PET-OMat) chose its cut.", "The remaining notes are on the crystal's structure and ground state.", "The gap in r²SCAN is typically 20 to 30% too narrow, by our tests."], "caution": "Some of these results are doubtful; see the notes after them.", "values": {"mean_surface_energy_J_per_m2": null, "ionisation_energy_eV": null, "electron_affinity_eV": null}, "structure": {"cell": {"a": 6.888, "b": 6.891, "c": 9.053, "beta": 111.98}, "sites": [["Ba", "4a", 0, 0.1255, 0], ["Be", "4a", 0.0933, 0.3831, 0.6643], ["P", "4a", 0.4303, 0.1362, 0.8349], ["O", "4a", 0.0075, 0.4354, 0.8029], ["O", "4a", 0.0871, 0.2067, 0.3406], ["O", "4a", 0.2148, 0.1767, 0.7023], ["O", "4a", 0.3985, 0.1256, 0.9951], ["F", "4a", 0.2468, 0.4558, 0.153]], "relaxed_in": "r²SCAN", "starting_structure": "a measured one from the Crystallography Open Database", "slab": {"atoms": 96, "thickness_A": 25.2, "surface_cell": {"a": 6.89, "b": 6.89, "gamma": 90.0}}}, "ground_state": {"method": "r²SCAN", "program": "dft", "energy_above_hull_meV_per_atom": 0, "magnetic_order": "none"}, "notes_on_the_results": {"notes": ["Those differ slightly, which adds to the error of any difference between the runs, and can by itself fail a check.", "As cut, the slab has an electric field inside, from a polar cut or from charge that passes between its sides, and it wasn't relaxed. Another termination of this face needn't have one. Such a field tilts a slab's levels, and makes its energy depend on its thickness. So its figures are unreliable, and none is given as a value.", "The remaining notes are on the crystal's structure and ground state.", "The crystal's relaxation began in space group P1 with 16 atoms in the primitive cell, and ended within 0.03 Å of the higher symmetry of space group Cc."], "on_the_method": {"known_error": "None applies, since it gives no value."}}, "run_times": {"this_property": ["The learned potential PET-OMat, first guess at the structure, which DFT may not use (16 atoms): 18 s on 4 vCPUs (AMD EPYC).", "The learned potential PET-OMat, screening and relaxations of candidate slabs, 5 runs (at most 128 atoms): from 3.0 min (1 face) to 16 min (15 faces) on 16 vCPUs (AMD EPYC), summing to 37 min.", "r²SCAN relaxation in a fixed cell, 2 runs (6 k-points, cell with vacuum): 35 s (48 atoms, 6 steps) and 61 s (80 atoms, 9 steps) on 16 vCPUs (AMD EPYC).", "r²SCAN single point, 18 runs: from 6 s (32 atoms, 3×3×3 k-mesh) to 4.8 min (96 atoms, 64 k-points, cell with vacuum) on 16 vCPUs (AMD EPYC), summing to 29 min.", "r²SCAN single point, 4 runs (16 atoms): from 18 s (63 k-points) to 28 s (90 k-points) on 4 vCPUs (AMD EPYC), summing to 92 s.", "r²SCAN single point with band energies (80 atoms, 9 k-points, bands at 17 k-points, cell with vacuum): 80 s on 16 vCPUs (AMD EPYC).", "r²SCAN single point with band energies, 2 runs (16 atoms, bands at 1 k-point): 13 s (32 k-points) and 16 s (50 k-points) on 4 vCPUs (AMD EPYC).", "HSE06 single point with band energies (16 atoms, 32 k-points, bands at 3 k-points): 23 s on 16 vCPUs (AMD EPYC).", "HSE06 single point (48 atoms, 4 k-points, cell with vacuum): 50 s on 16 vCPUs (AMD EPYC).", "r²SCAN single point, 2 runs (48 atoms, cell with vacuum): 82 s (25 k-points) and 6.4 min (144 k-points) on 16 vCPUs (AMD EPYC).", "Together these used 21 vCPU-hours.", "These runs were for 7 cuts of its faces together."]}}